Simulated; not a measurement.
{"formula": "Y4CuGa3", "space_group": "P4/mmm", "property": "magnetic ground state among collinear orders", "method": {"name": "r²SCAN", "program": "dft", "known_error": "On metals with no moment on V to Ni or in an f shell in our tests, it told rightly whether a magnet has a net moment or is an antiferromagnet in 4 of 7, gave moments to 7 of 18 that have no magnetic order, and made weak magnets' moments several times too large. Its competing phases and elements may have used any of our builds. Put on one zero, their energies agreed within 0.13 meV per atom in nine of ten, but about one magnetic run in fifty ended in another state."}, "structure": {"cell": {"a": 5, "c": 7.144}, "sites": [["Y", "4i", 0, 0.5, 0.2465], ["Cu", "1a", 0, 0, 0], ["Ga", "1b", 0, 0, 0.5], ["Ga", "1c", 0.5, 0.5, 0], ["Ga", "1d", 0.5, 0.5, 0.5]], "relaxed_in": "r²SCAN", "starting_structure": "a calculated one from the Alexandria database"}, "values": {"magnetic_order": "none", "kind_of_order_is_decided_in_this_method": true, "net_moment_μB_per_formula_unit": 0.0}, "ground_state": {"method": "r²SCAN", "program": "dft", "energy_above_hull_meV_per_atom": 81}, "notes_on_the_results": {"notes": ["No lower state came from starting with parallel or opposed spins."]}}